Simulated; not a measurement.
{"formula": "CaYCu3", "space_group": "Cmcm", "property": "optical response and colour of a metal", "method": {"name": "r²SCAN", "program": "dft", "known_error": "In our tests on 21 metals, its reflectance near 633 nm missed the measured one by 4 percentage points in the median, but by 19 to 28 in copper, TiN and AuAl₂, and in an earlier test by 38 in VN."}, "notes": ["The spectrum is that of independent particles, without local fields or spin–orbit coupling. The free electrons' damping isn't calculated, but taken as 0.1 eV. The transitions between bands are smeared by 0.1 eV, and their lifetimes, which would smooth peaks and dips, are left out.", "A reflectance is a flat surface's at normal incidence, and the colour is that of its mirror reflection in daylight. They and ε are means over polarisations. The film is free-standing and has that mean ε, and the sunlight is AM1.5G. The sphere is far smaller than the wavelength, and a value for a range is a mean over photon energy.", "r²SCAN puts the filled d bands of Cu too high, so any transitions from them begin too low, in a true metal by some tenths of an eV.", "The lowest plasmon is taken as the first energy at which ε₁ rises through zero with an ε₂ under 2, or under 5 if that zero is sharp. The strongest peak of energy loss can lie far higher. Over 8 eV ε₁ often grazes zero, so the plasmon can be many eV wide, and another zero could have counted. Its energy hasn't been tested against measurement."], "values": {"unscreened_plasma_energy_of_free_electrons_eV": 4.28, "least_unscreened_plasma_energy_over_polarisations_eV": 3.9, "polarisation_of_plasmon_and_onset": "along c", "lowest_plasmon_eV": 11.58, "interband_onset_eV": null, "reflectance_percent": {"450 nm": 49, "550 nm": 66, "633 nm": 73, "650 nm": 73}, "permittivity_at_633_nm": {"ε1": -12, "ε2": 9.2}, "interband_ε2": {"0.5 eV": 78, "0.75 eV": 56, "1 eV": 39, "1.25 eV": 27, "1.5 eV": 17, "2 eV": 8.5, "3 eV": 7.0, "5 eV": 3.7}, "plasmonic_quality_−ε1/ε2_at_633_nm": 1.3, "colour_CIELAB": {"L*": 84, "a*": 4, "b*": 15, "C*": 15}, "sunlight_absorbed_by_an_opaque_piece_percent": 30, "daylight_through_a_10_nm_film_percent": 46, "width_of_hyperbolic_range_eV": 0.0, "absorption_of_a_small_sphere_in_water_um2_per_um3": {"400 to 700 nm": 31, "700 to 1350 nm": 4.0}, "mean_interband_ε2_from_800_to_2500_nm": 41}, "structure": {"cell": {"a": 3.767, "b": 25.708, "c": 4.219}, "sites": [["Ca", "4c", 0, 0.2011, 0.25], ["Y", "4c", 0, 0.9316, 0.25], ["Cu", "4c", 0, 0.3384, 0.25], ["Cu", "4c", 0, 0.5222, 0.25], ["Cu", "4c", 0, 0.6144, 0.25]], "relaxed_in": "r²SCAN", "starting_structure": "a calculated one from the Alexandria database"}, "ground_state": {"method": "r²SCAN", "program": "dft", "energy_above_hull_meV_per_atom": 30, "magnetic_order": "none"}, "notes_on_the_results": {"notes": ["The free electrons' plasma energy is 4.28 eV (3.9 along a, 4.0 along b and 4.8 along c). The plasmon is given for light polarised along c, where the crystal conducts best. That polarisation's ε₁ first rises through zero at 7.20 eV, but with an ε₂ of 2.6 that is too damped to count as a plasmon. With such a loss a zero counts only if its width is under a fifth of its energy, and this one's width is more than that energy. The lowest zero that is sharp, or has little loss, is the plasmon at 11.58 eV.", "Up to 8 eV, the mean ε₂ of the transitions between bands has a local peak of 7.3 at 2.7 eV. For light polarised along c, the ε₂ of the transitions between bands is already over 1 at 0.3 eV, the lowest energy that is looked at, so no onset is given. A clear window, in which it stays under 1 just above the plasmon, is looked for only where the plasmon lies under 5 eV.", "At 633 nm, by axis, ε is −9.1 + 11i along a, −14 + 8.7i along b and −12 + 7.7i along c. Depending on the polarisation, it reflects 65% along a, 77% along b and 76% along c, a contrast of 12 points.", "The absorption of a small sphere of it in water has no strong, clear peak between 0.5 and 5 eV, but rises to 116 μm² per μm³ by 5 eV. The sphere's plasmon needs ε₁ near −3.5 and a small ε₂.", "From 7.20 eV to 7.25 eV, ε₁ is negative for one polarisation and positive for another. But to count as hyperbolic it has to be larger in size than ε₂ in both, and no such range is 0.05 eV wide. Within that stretch it comes nearest at 7.24 eV, where ε is −0.97 + 3.0i along a, −0.48 + 2.6i along b and 0.01 + 2.7i along c."]}, "run_times": {"this_property": ["r²SCAN single point with independent-particle optics (10 atoms, 400 k-points, 159 bands, k·p interpolation between the k-points): 2.6 min on 4 vCPUs (AMD EPYC)."]}}